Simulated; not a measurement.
{"formula": "HfCuIn", "space_group": "P6_3mc", "property": "Bader charges", "method": {"name": "r²SCAN, with Bader's analysis of the density", "program": "our DFT code", "known_error": "In our tests on over 100 crystals, our DFT code's and VASP's mean charges of an element differed by 0.01 e in the median, and by about 0.3 e at most, in perchlorates, where our DFT code's match a calculation with all the electrons."}, "notes": ["A Bader charge is not an oxidation state: in a salt it's usually smaller, and in an alloy it also counts how the atoms share the space.", "Our own script averages the atoms' charges, and gives any maximum of the density on a bond between two like atoms of a non-metal or metalloid to those atoms.", "Electrons between the atoms, as in an electride, count as an atom's unless the density has a maximum there.", "The values leave out spin–orbit coupling."], "values": {"mean_charges_e": {"Hf": 1.43, "Cu": -0.83, "In": -0.6}, "mean_basin_volumes_Å3": {"Hf": 16.1, "Cu": 17.2, "In": 22.3}}, "structure": {"cell": {"a": 4.392, "c": 6.668}, "sites": [["Hf", "2a", 0, 0, 0], ["Cu", "2b", "1/3", "2/3", 0.1697], ["In", "2b", "1/3", "2/3", 0.7631]], "relaxed_in": "r²SCAN", "starting_structure": "a calculated one from the Alexandria database"}, "ground_state": {"method": "r²SCAN", "program": "our DFT code", "energy_above_hull_meV_per_atom": 34, "magnetic_order": "none"}, "run_times": {"this_property": ["Our DFT code, r²SCAN single point with Bader charges (6 atoms, 968 k-points): 35 s on 4 vCPUs (Intel Xeon)."]}}